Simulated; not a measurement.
{"material": "amorphous Si₄₃Y₂₆Al₂₄B₇ oxide", "nominal_atomic_percent": {"Al": 8.84, "B": 2.58, "O": 63.17, "Si": 15.84, "Y": 9.58}, "how_its_cells_were_made": "The learned potential PET-MAD-S 1.6 cooled 6 melts of about 101 atoms (starting temperature 4200 to 4500 K) at 110 to 120 K/ps, with its pressure corrected to DFT's, to 45% of their starting temperature, and then to 300 K in a few ps. VASP, in r²SCAN+rVV10 without spin, then relaxed each glass's atoms and volume at 0 K. Springs kept the hot anions from pairing. So fast a quench leaves more disorder than a real glass has, and the composition may really crystallise or unmix.", "cells": 6, "density": {"method": "The volume that VASP's r²SCAN+rVV10 gave after the learned potential's quench.", "known_error": "It was 4% from the measured density (root mean square) in 45 oxide glasses and dense films.", "g_per_cm3": 3.31}, "thermal_conductivity": {"method": "Calculated by the harmonic theory of Allen and Feldman, in r²SCAN+rVV10 without spin, by our plane-wave PAW DFT code. That relaxed each cell's atoms again at its volume, to 0.003 eV/Å, and found its force constants by perturbation theory, at 500 eV and Γ. They were interpolated to 4×4×4 wavevectors, with the long-ranged forces of the Born charges. A mode's diffusivity sums its couplings to the others by the heat flux, and we gave that sum's delta function a Gaussian's standard deviation of 1.3 to 1.4 meV, which is four spacings of the lower half of the modes. The modes have Bose–Einstein statistics, and the structure is frozen at every temperature. Anharmonicity, the long free paths of sound waves, any electrons' heat and a film's interfaces are left out.", "known_error": "It usually reads low, and it failed its check on films. For about 55 bulk oxide glasses at room temperature, it gave a median 0.8 of the measured value, and 0.65 to 1.1 for eight in ten. About a quarter of those were measured as diffusivities, which we multiplied by our own heat capacities. For 19 oxide and nitride films the median was 0.8 too, but that range was 0.5 to 1.6, and it predicted the changes between one laboratory's films no better than assuming none. In–Zn and In–Ga–Zn oxides read 0.45 to 0.75, and no oxide of Hf or Zr could be checked. Other temperatures are nearly unchecked, and the cold values can be much lower still, as Si₃N₄'s was at 100 K.", "numerical_tests": "In tests on three to fourteen oxide cells each, other k-points, a higher cutoff or HSE06 moved the value at 300 K by under 2%. Twice the atoms moved Al₂O₃'s by 2%, and SiO₂'s by −1 ± 8%. VASP's force constants, with our own sum, agreed within 3% in two cells.", "cautions": ["Some of these results are doubtful; see the notes after them."], "at_300_k_w_per_m_k": 0.811, "its_standard_error_over_the_cells": 0.009, "by_cell_at_300_k_w_per_m_k": {"1": 0.79, "2": 0.827, "3": 0.781, "4": 0.816, "5": 0.814, "6": 0.837}, "thermal_diffusivity_at_300_k_mm2_per_s": 0.391, "by_temperature_w_per_m_k": {"100 K": 0.411, "150 K": 0.567, "200 K": 0.676, "250 K": 0.754, "300 K": 0.811, "400 K": 0.887, "500 K": 0.932, "600 K": 0.961}, "notes_on_the_results": {"cautions": ["In cell 6, some interpolated modes away from Γ are imaginary, and are left out."]}}, "minimum_thermal_conductivity": {"method": "Cahill and Pohl's formula, for comparison, with the speeds of sound from Voigt's averages of VASP's r²SCAN+rVV10 elastic constants. For those a learned potential proposed how the ions follow a strain.", "known_error": "For about 75 oxides and nitrides, the value at 300 K was a median 1.0 times the measured one, and 0.7 to 1.6 for eight in ten. Such cells' Young's moduli average about a fifth under the measured ones, so the speeds are probably a tenth low.", "longitudinal_and_transverse_speeds_km_per_s": [5.88, 3.25], "at_300_k_w_per_m_k": 1.1, "at_high_temperature_w_per_m_k": 1.3}, "thermodynamics": {"method": "Our harmonic sums over the same r²SCAN+rVV10 modes of our DFT code, at constant volume.", "known_error": "They weren't checked against measurements. They leave out anharmonicity, expansion, the glass transition and the configurational entropy.", "heat_capacity_j_per_g_k": {"100 K": 0.231, "150 K": 0.362, "200 K": 0.469, "250 K": 0.556, "300 K": 0.626, "400 K": 0.728, "500 K": 0.794, "600 K": 0.838}, "vibrational_entropy_at_300_k_j_per_k_and_mole_of_atoms": 15.6, "zero_point_energy_mev_per_atom": 92.4}, "vibrations": {"method": "Our sums over the same harmonic r²SCAN+rVV10 modes and Allen–Feldman diffusivities of our DFT code, with the cells pooled. A participation ratio is 1 where all atoms share a mode's energy equally.", "known_error": "They weren't checked against measurements. In four cells of various glasses, VASP's wavenumbers agreed within about 5 cm⁻¹ (root mean square). So small a cell describes the lowest band poorly, and overstates a localised mode's participation ratio.", "columns": ["per cent of the modes", "their mean diffusivity in mm²/s", "per cent of the conductivity at 300 K", "their mean participation ratio at Γ", "per cent of the infrared intensity at Γ, by the Born charges of every cell"], "by_wavenumber_per_cm": {"0 to 100": [5.9, 0.795, 18.5, 0.29, 0.6], "100 to 200": [14.3, 0.53, 28.8, 0.37, 2.8], "200 to 300": [14.1, 0.394, 19.6, 0.43, 5.3], "300 to 400": [12.9, 0.326, 13.3, 0.42, 7.2], "400 to 500": [11.5, 0.293, 9.2, 0.4, 11.2], "500 to 600": [8.5, 0.248, 4.9, 0.33, 7.4], "600 to 700": [6.7, 0.192, 2.4, 0.26, 6.4], "700 to 800": [5.6, 0.137, 1.2, 0.19, 7.6], "800 to 900": [4.8, 0.109, 0.6, 0.11, 10.2], "900 to 1000": [5.7, 0.121, 0.6, 0.12, 13.9], "1000 to 1100": [5.6, 0.195, 0.7, 0.13, 14.5], "1100 to 1200": [2.6, 0.166, 0.2, 0.08, 5.6], "1200 to 1300": [0.8, 0.085, 0.0, 0.03, 2.2], "1300 to 1400": [0.4, 0.059, 0.0, 0.02, 2.2], "1400 to 1500": [0.4, 0.057, 0.0, 0.02, 2.0], "1500 to 1600": [0.2, 0.055, 0.0, 0.02, 1.0]}}, "dielectric_response": {"method": "Perturbation theory in r²SCAN+rVV10 by our DFT code, on a shifted 2×2×2 mesh, with the ions' part from the harmonic modes at Γ. One soft mode can dominate that part in a cell, so these are medians over every cell.", "known_error": "These weren't themselves checked against measurements. In 356 oxide cells both constants were a median 2% above those of a method in VASP, whose static constant erred by about 25% against measured oxides. That one was 1.6 to 1.8 times too high for five of nine films with much La or Zr, and only 0.4 to 0.6 of the four highest measured constants, those of Nb₂O₅, SrTa₂O₆, LaLuO₃ and a bismuth borate.", "electronic_dielectric_constant": 2.78, "static_dielectric_constant": 8.46, "mean_born_charges_e": {"Al": 2.78, "B": 2.2, "O": -1.82, "Si": 3.19, "Y": 3.61}}, "run_times": ["r²SCAN+rVV10 relaxation, perturbation theory with a field and Allen–Feldman sums in our DFT code, 6 runs (98 to 103 atoms): 379 to 507 s each on 16 vCPUs (AMD EPYC)."]}